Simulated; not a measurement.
{"fragment": "C2H4", "formula": "C2H4", "face": "Mo(111)", "about": "Part of a network of reactions for the thermal atomic layer deposition of Mo on itself. The slab was cut from the crystal at rev-vdW-DF2's lattice (a = 3.149 Å), and is 9.7 Å thick, with its lowest 50% of atoms held. In rev-vdW-DF2 its surface energy is 8% above that of the lowest face that was tried, (110). In rev-vdW-DF2's tests of this slab with Cl, CO and an adatom, a finer k-mesh than the energies' moved an energy of adsorption by up to 0.03 eV (1.5%), a wider cell (where the site was the same) by 0.010 eV (0.6%), and more held layers by 0.06 eV (3.7%), where the percentages are of those energies' mean size.", "method": "Plane-wave PAW DFT. rev-vdW-DF2 made the structures and vibrations, from starts that learned potentials proposed, and r²SCAN+rVV10, optB88-vdW and RPBE are single points on those structures. optB88-vdW is close kin to rev-vdW-DF2, so their agreement shows little, and RPBE has no dispersion, so it binds large fragments too weakly. A star marks what is adsorbed. Each fragment is alone in its cell on a clean face, where a film that grows is crowded and rough. Energies are electronic, with no zero-point energy unless they say so. The slab is Mo84, with its lowest 42 atoms held, in a cell of 1.20 nm² by 25 Å, with a dipole correction. Its k-mesh is 2×2 shifted for structures and 3×3 shifted for energies, which are extrapolated from a Gaussian smearing of 0.2 eV. Each energy had a search for lower electronic states. rev-vdW-DF2's also tested for a magnet, and the other methods have spin only where it found one. Free molecules and solids were relaxed in rev-vdW-DF2 too, in cells and meshes of their own, and each method has one cutoff for them and the slab. Atoms count as bonded within 1.22 times the sum of their covalent radii plus 0.1 Å, and hollows of different stacking aren't told apart. Wavenumbers are with the slab held still, so by the reduced mass the stretch of a bond to one of its atoms is too low, by up to about half where that atom is much the lighter.", "search": "The learned potential PET-MAD relaxed 40 starts, which were made by docking it at random sites. It then tried 16 changes to the lowest. Another learned potential relaxed 96 more starts. DFT relaxed 3 of the proposed structures.", "known_errors": ["Against 9 binding energies of H, O and small molecules on Ru, Rh and Ir, derived from measurements, the mean absolute error was 0.33 eV (29% of the mean size) in rev-vdW-DF2, 0.49 (43%) in r²SCAN+rVV10, 0.33 (29%) in optB88-vdW and 0.29 (25%) in RPBE. In rev-vdW-DF2, all of them were too strong. RPBE's error is mostly that of NH₃ and two alkanes, which it binds too weakly or not at all. In rev-vdW-DF2, 7 differences between them of over 0.2 eV (0.61 on average) were 25% off, and 100% had the right sign. So rev-vdW-DF2 missed our pass mark (0.2 eV and 25%, with differences under 50% off and 85% right in sign). Trends between faces are barely tested. No measured case had a halogen, a precursor or a large ligand, or was on Mo or a compound.", "A random 75 early fragments were searched again, about three times as hard and from another seed. In rev-vdW-DF2 that found a state over 0.1 eV lower (3% of a mean formation energy) in 6 of them, by at most 0.8 eV. The larger ones among them had had about 50 to 65 starts on PET-MAD, where later ones have 112."], "adsorption_energy_eV": {"reaction": "C2H4(g) → C2H4*", "rev-vdW-DF2": -1.56, "r²SCAN+rVV10": -1.79, "optB88-vdW": -1.48, "RPBE": -0.8, "range": "0.99 eV, 70% of their mean size (0.31 eV without RPBE)", "signs": "agree"}, "formation_energy_eV": {"reaction": "2 CH4(g) → C2H4* + 2 H2(g)", "rev-vdW-DF2": 0.8, "r²SCAN+rVV10": 0.82, "optB88-vdW": 0.83, "RPBE": 1.63, "range": "0.83 eV, 81% of their mean size (0.03 eV without RPBE)", "signs": "agree"}, "desorption": {"about": "Whole, by detailed balance with an ideal gas, assuming that every collision sticks with no barrier, on 15 sites a nm². It may react sooner. The adsorbate's atoms vibrate harmonically on a rigid slab, with imaginary modes and those under 50 cm⁻¹ raised to that, which understates the entropy of what is loosely bound.", "°C": [200, 300, 400], "rev-vdW-DF2_zero_point_change_on_adsorbing_eV": -0.01, "free_energy_of_adsorption_at_10_Pa_eV": {"rev-vdW-DF2": [-0.39, -0.14, 0.11], "r²SCAN+rVV10": [-0.62, -0.37, -0.13], "optB88-vdW": [-0.31, -0.06, 0.18], "RPBE": [0.37, 0.62, 0.86]}, "log10_rate_constant_per_s": {"rev-vdW-DF2": [0.1, 2.9, 4.9], "r²SCAN+rVV10": [-2.4, 0.9, 3.1], "optB88-vdW": [0.9, 3.6, 5.5], "RPBE": [8.1, 9.6, 10.6], "range": [10.5, 8.7, 7.5], "range_without_RPBE": [3.3, 2.7, 2.4]}}, "in_rev-vdW-DF2": {"bonded": "C to 2 Mo (×2)", "bonds_to_the_slab_Å": {"C1–Mo(s)": [2.31, 2.32], "C4–Mo(s)": [2.3, 2.33]}, "own_bonds_Å": {"C1–H2": 1.13, "C1–H3": 1.1, "C1–C4": 1.49, "C4–H5": 1.1, "C4–H6": 1.13}, "bader_charge_e": -0.73, "bader_charges_e": {"C1": -0.36, "H2": -0.02, "H3": 0.02, "C4": -0.36, "H5": 0.02, "H6": -0.02}, "work_function_eV": {"clean": 4.27, "with_it": 4.05}, "d_band_centre_of_the_bonded_atoms_when_clean_eV": -0.13, "largest_move_of_a_slab_atom_Å": 0.17, "wavenumbers_cm-1": "107 122 238 371 422 581 631 867 905 1032 1081 1163 1337 1348 2659 2661 2981 2998", "poses_and_their_eV_above_it_on_the_structures_mesh": [["C to 2 Mo (×2)", 0.0], ["C to 2 Mo (×2)", 0.02]], "structure_Å": "C1 0.00 0.00 1.58; H2 -0.95 -0.49 1.93; H3 0.17 0.93 2.14; C4 1.13 -0.96 1.59; H5 2.02 -0.65 2.15; H6 0.80 -1.98 1.94; Mo(s) 0.83 -0.19 -0.56; Mo(s) -1.72 0.37 0.06; Mo(s) 1.74 -2.63 0.06"}, "run_times": ["a search for a fragment's poses with the learned potential PET-MAD (90 atoms): 122 s on 16 vCPUs (Intel Xeon).", "relaxations with a learned potential, and not DFT (90 atoms): 11 s on one shared H100.", "rev-vdW-DF2 relaxation of a slab, 4 runs (84 to 90 atoms): 71 to 219 s each on 16 vCPUs (AMD EPYC, Intel Xeon).", "rev-vdW-DF2 single point on a slab, with a search for lower electronic states, 3 runs (84 to 90 atoms): 55 to 929 s each on 16 vCPUs (AMD EPYC, Intel Xeon).", "r²SCAN+rVV10 single point on a slab, with a search for lower electronic states, 2 runs (84 to 90 atoms): 183 to 548 s each on 16 vCPUs (AMD EPYC, Intel Xeon).", "optB88-vdW single point on a slab, with a search for lower electronic states, 2 runs (84 to 90 atoms): 81 to 310 s each on 16 vCPUs (Intel Xeon).", "RPBE single point on a slab, with a search for lower electronic states, 2 runs (84 to 90 atoms): 83 to 168 s each on 16 vCPUs (Intel Xeon).", "rev-vdW-DF2 force constants of an adsorbate by finite differences in the DFT code (90 atoms): 1,026 s on 16 vCPUs (AMD EPYC)."]}